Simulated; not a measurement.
{"formula": "RbK2CdF5", "space_group": "Immm", "property": "effective masses", "method": {"name": "r²SCAN without spin–orbit coupling or phonons, as the bare bands' conductivity masses, averaged over each edge's carriers at 300 K", "program": "The DFT code and BoltzTraP2 26.3.1", "known_error": "In our tests against HSE06 with spin–orbit coupling, r²SCAN's mean masses were 8% off for the electrons of 12 semiconductors and 13% off for the holes of nine, which were mostly too light."}, "notes": ["A carrier's mass is the harmonic mean over directions.", "The distance to the next band is the least at one k-point, among the states within 0.1 eV of the edge.", "Values are capped at 50 mₑ. A heavier mass is only rough, and the interpolation's noise can make it far too light.", "Coordinates of k are in the reciprocal axes of the conventional cell.", "The remaining notes are on the crystal's structure and ground state.", "The gap of a halide in r²SCAN is typically 25 to 35% too narrow, by our tests."], "structure": {"cell": {"a": 4.318, "b": 6.257, "c": 12.578}, "sites": [["Rb", "2a", 0, 0, 0], ["K", "4j", 0.5, 0, 0.2882], ["Cd", "2c", 0.5, 0.5, 0], ["F", "2d", 0.5, 0, 0.5], ["F", "8l", 0, 0.2421, 0.3701]], "relaxed_in": "r²SCAN", "starting_structure": "a calculated one from the Alexandria database"}, "values": {"electron_mass_mₑ": 0.56, "electron_masses_by_direction_mₑ": {"along a": 0.54, "along c": 0.56, "along b": 0.57}, "electron_density_of_states_mass_mₑ": 0.55, "effective_density_of_conduction_states_at_300_K_per_cm3": 1e+19, "conduction_bottom_at": "Γ", "distance_to_the_next_conduction_band_eV": 2.65, "hole_mass_mₑ": 1.9, "hole_masses_by_direction_mₑ": {"along a": 0.66, "along b": 19, "along c": "over 50"}, "hole_density_of_states_mass_mₑ": 7.1, "effective_density_of_valence_states_at_300_K_per_cm3": 4.7e+20, "valence_top_at": "zone-boundary point k = (0.5, 0.5, 0)", "distance_to_the_next_valence_band_eV": 0.09}, "ground_state": {"method": "r²SCAN", "program": "dft", "energy_above_hull_meV_per_atom": 21, "magnetic_order": "none"}, "notes_on_the_results": {"notes": ["Holes, whose edge lies at the zone-boundary point k = (0.5, 0.5, 0): 0.66 mₑ along a, 18.7 along b and 790 along c, with a harmonic mean of 1.92. Their density-of-states mass, with all bands and valleys, is 7.08 mₑ. At the edge's own wavevector, the next band lies 0.31 eV lower. Among the states within 0.1 eV of the edge, that vertical distance falls to about 0.09 eV."]}, "run_times": {"this_property": ["r²SCAN single point with band energies, 2 runs (9 atoms, 72 k-points): 4 s (bands at 1 k-point) and 9 s (bands at 65 k-points) on 4 vCPUs (Intel Xeon).", "r²SCAN single point with band energies, 4 runs (9 atoms, 72 k-points): from 9 s (bands at 238 k-points) to 16 s (bands at 259 k-points) on 16 vCPUs (Intel Xeon), summing to 47 s.", "BoltzTraP2, band interpolation and Boltzmann transport (9 atoms, 3 bands, 522 irreducible k-points): 5 s on 4 vCPUs (Intel Xeon).", "Together these used 14 vCPU-minutes."]}}